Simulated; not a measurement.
{"material": "amorphous SiO₂/largely crystalline HfO₂ with an oxide layer of 75% La and 25% Rb", "family": "dipole layers between amorphous silica and largely crystalline hafnia", "design": {"dopant": "Rb", "codopant": "La", "share": 75}, "added_cations_1e14_per_cm2": {"La": 5.44, "Rb": 1.81}, "method": "Learned potentials made this structure. NEP89 quenched the two films, and PET-MAD relaxed them, and then, with every mass set to 25 u, melted the middle of the stack at 5000 K, held it at 3200 K for 4.5 ps, cooled it to 1400 K in 9 ps and then to 100 K, and relaxed it. r²SCAN at 500 eV (PAW, Γ point, dipole correction) then relaxed it for up to 12 steps, towards 0.12 eV/Å. Atoms tagged 0 stayed where the potentials put them, and those tagged 2 moved as one body. The undoped stacks' and crystalline oxides' values were calculated beforehand in the DFT code, with the same PAW files. A threshold shift is the vacuum step of a blank, which is the same stack with a layer of HfO₂, less this stack's.", "check_against_measurements": "This method missed its check: for six elements, differences between mean shifts were 0.32 V off, where 0.25 was allowed and predicting no change gives 0.44. That supports a large change's direction, and not its size. The other quantities are unchecked. No measured shift was compared for Rb.", "limits": "There is no silicon channel, gate metal or fixed charge, and the layer was put at the interface by hand. The potentials have no explicit long-range electrostatics. PET-MAD's energies favour large dipoles more than r²SCAN's do, so it probably exaggerates differences between layers. The slab's free faces can set its gap. The melt's height is fixed by an assumed volume for each oxide, which the added thickness mostly repeats.", "note": "This is one small glass. Its step scatters from glass to glass by 0.6 to 1.2 V, depending on the layer, so only the mean of many is a prediction. A state's shares are as the DFT code divides it among the atoms, and another division would give other shares.", "zero_of_the_shifts": "The blank only adds HfO₂ to HfO₂, which should shift nothing, yet its vacuum step lies 0.26 ± 0.05 V from that of the stack with no layer, for an unknown cause. So the zero of these shifts is unsure by about that much, and those from the blank were mostly more negative than the measured ones.", "threshold_shift_of_all_cells_V": {"mean": -1.153, "standard_error": 0.085, "cells": 126, "mean_from_the_stack_with_no_layer": -0.885}, "r2SCAN": {"vacuum_step_hafnia_less_silica_eV": -1.849, "slab_gap_eV": 4.103, "highest_filled_state_shares": {"O": 0.94, "Si": 0.03, "Hf": 0.01, "La": 0.02, "Rb": 0.0}, "lowest_empty_state_shares": {"O": 0.42, "Si": 0.0, "Hf": 0.57, "La": 0.0, "Rb": 0.01}, "threshold_shift_V": 1.115, "largest_force_left_eV_per_angstrom": 0.091, "dopants": {"La": {"effective_coordination_number": 4.51, "oxygen_bond_angstrom": 2.356, "share_of_its_oxygens_on_Si": 0.77, "share_of_its_oxygens_on_Hf": 0.36}, "Rb": {"effective_coordination_number": 7.77, "oxygen_bond_angstrom": 2.966, "share_of_its_oxygens_on_Si": 0.53, "share_of_its_oxygens_on_Hf": 0.8}}, "Si_O_Si_bridges": 37, "oxygens_on_one_Si": 22, "O_O_bonds": 0}, "structure_from_the_learned_potentials": {"cell_angstrom": [10.5, 10.5, 30.0], "elements": "O O Si O O O O O O O Si O O O Si Si O O Si Si O O Si Si O O Si O Si Si O Si Si Si Si Si O Si Si O Si O Si O O O O O Si O O O O O O Si O O O O O O O Si O O Si O O O O O O Hf Hf Hf O O O Hf O O O O O Hf O O O Hf Hf Hf O O O Hf O O O O O Hf O O O O O O O Hf O O O O Hf O Hf O O Hf Hf O O O Hf O O O O O Hf O Hf Hf Hf Hf O Hf O O O Hf O Hf La O La Rb O O O O O O O Rb La La La La O O", "tags": "101000101101001011110110100000111000111111111010111100001000001000010111221122212111221111121222212112122121221211111212211122222221111211122221111111111111111111", "positions_angstrom": [[8.367, 8.691, 10.326], [10.096, 2.97, 6.389], [0.985, 9.845, 11.565], [10.276, 7.886, 8.512], [8.275, 9.634, 7.868], [0.673, 5.413, 7.63], [8.454, 5.247, 10.545], [6.567, 9.819, 5.724], [1.059, 6.343, 10.074], [1.529, 0.657, 12.319], [7.968, 6.648, 6.738], [7.901, 8.337, 12.977], [10.433, 0.871, 7.933], [6.603, 4.826, 8.73], [8.377, 9.279, 11.797], [10.237, 1.318, 6.378], [8.784, 1.914, 18.826], [2.789, 4.147, 17.008], [8.048, 1.764, 12.27], [3.453, 4.62, 12.176], [8.426, 7.992, 5.882], [4.018, 0.938, 11.19], [6.189, 3.945, 12.802], [3.906, 7.888, 8.288], [3.813, 6.0, 11.406], [9.047, 0.356, 5.754], [1.273, 0.52, 8.764], [5.052, 3.951, 6.908], [8.095, 9.594, 6.256], [8.754, 8.41, 8.82], [6.155, 4.244, 11.214], [4.762, 7.313, 11.088], [3.415, 2.072, 10.241], [2.573, 0.771, 6.224], [4.541, 2.48, 7.359], [5.128, 10.182, 6.389], [4.896, 8.191, 12.409], [1.848, 2.815, 16.903], [10.481, 7.035, 16.06], [4.028, 7.178, 17.256], [6.858, 5.329, 10.236], [6.223, 6.754, 10.624], [6.968, 4.229, 18.442], [3.082, 3.399, 11.172], [7.052, 4.889, 13.74], [2.347, 10.496, 7.66], [10.499, 4.064, 11.508], [4.578, 6.407, 8.139], [9.345, 3.86, 10.402], [8.482, 2.552, 10.916], [1.903, 8.612, 12.076], [7.648, 0.222, 11.919], [7.896, 7.128, 8.307], [5.435, 1.147, 7.071], [3.135, 2.264, 6.563], [9.962, 4.317, 7.351], [9.235, 1.735, 13.374], [4.354, 2.448, 8.965], [2.32, 7.533, 8.049], [6.473, 6.124, 6.38], [8.878, 5.3, 6.628], [1.109, 0.936, 5.543], [4.153, 8.232, 9.866], [0.96, 6.769, 8.524], [9.624, 3.639, 8.798], [4.681, 8.892, 7.274], [5.628, 5.337, 7.531], [1.936, 1.764, 9.566], [3.78, 10.468, 5.465], [9.978, 9.509, 12.135], [5.718, 5.196, 18.223], [0.895, 9.965, 9.946], [5.894, 5.702, 22.525], [7.149, 2.2, 24.106], [7.972, 2.161, 20.632], [5.014, 9.226, 16.819], [8.617, 5.704, 22.711], [5.895, 2.201, 22.524], [5.857, 0.451, 24.481], [2.234, 6.05, 17.439], [5.855, 7.457, 24.48], [1.824, 8.122, 20.403], [0.89, 2.845, 15.576], [2.666, 1.44, 16.919], [0.602, 3.953, 24.472], [9.733, 7.452, 22.999], [5.763, 8.692, 18.699], [9.945, 7.39, 20.773], [6.714, 3.474, 19.87], [7.887, 0.243, 18.091], [1.901, 9.996, 16.748], [7.151, 9.199, 24.106], [7.084, 0.425, 20.118], [3.369, 2.203, 22.72], [5.897, 9.197, 22.523], [9.732, 3.952, 22.998], [0.603, 0.452, 24.473], [8.606, 9.068, 19.213], [8.619, 9.201, 22.712], [8.4, 5.027, 18.472], [9.972, 7.404, 14.557], [4.481, 7.455, 23.01], [0.53, 9.832, 18.264], [8.298, 7.45, 24.529], [3.044, 3.952, 24.532], [4.655, 0.177, 20.938], [5.856, 3.955, 24.481], [1.812, 3.981, 20.642], [8.296, 3.952, 24.525], [1.894, 9.201, 24.106], [9.596, 3.513, 20.873], [0.602, 7.452, 24.473], [1.37, 7.811, 16.542], [3.382, 9.661, 18.235], [4.966, 6.788, 19.035], [0.493, 5.506, 16.217], [0.725, 2.4, 20.315], [0.645, 5.696, 22.516], [1.769, 0.474, 20.385], [1.895, 5.7, 24.105], [7.15, 5.702, 24.106], [4.606, 7.848, 20.817], [3.646, 9.765, 15.465], [0.852, 2.777, 18.239], [9.732, 0.453, 23.0], [3.367, 9.205, 22.72], [3.043, 0.453, 24.535], [3.368, 5.704, 22.719], [0.642, 2.2, 22.518], [8.298, 0.451, 24.528], [4.483, 0.453, 23.011], [9.731, 0.647, 20.926], [8.9, 6.922, 19.039], [0.144, 9.446, 20.142], [6.537, 8.992, 20.513], [4.483, 3.955, 23.009], [7.104, 7.044, 19.994], [1.428, 6.031, 20.523], [3.111, 5.957, 19.346], [0.644, 9.198, 22.518], [8.615, 2.201, 22.712], [1.896, 2.202, 24.104], [3.041, 7.452, 24.533], [3.235, 9.566, 20.192], [9.316, 10.047, 14.666], [4.602, 4.059, 13.215], [0.672, 6.481, 12.162], [4.267, 2.362, 19.227], [2.128, 4.881, 13.069], [6.486, 8.546, 15.693], [6.088, 0.37, 17.291], [7.079, 3.29, 17.144], [0.544, 6.093, 18.779], [6.688, 2.388, 12.942], [9.149, 7.352, 16.99], [5.067, 2.451, 15.639], [0.934, 2.691, 13.194], [3.722, 9.98, 12.954], [9.361, 3.209, 16.858], [7.492, 6.906, 14.729], [0.869, 10.336, 15.103], [8.819, 0.818, 16.444]]}, "structure_after_r2SCAN": {"cell_angstrom": [10.5, 10.5, 30.0], "elements": "O O Si O O O O O O O Si O O O Si Si O O Si Si O O Si Si O O Si O Si Si O Si Si Si Si Si O Si Si O Si O Si O O O O O Si O O O O O O Si O O O O O O O Si O O Si O O O O O O Hf Hf Hf O O O Hf O O O O O Hf O O O Hf Hf Hf O O O Hf O O O O O Hf O O O O O O O Hf O O O O Hf O Hf O O Hf Hf O O O Hf O O O O O Hf O Hf Hf Hf Hf O Hf O O O Hf O Hf La O La Rb O O O O O O O Rb La La La La O O", "tags": "101000101101001011110110100000111000111111111010111100001000001000010111221122212111221111121222212112122121221211111212211122222221111211122221111111111111111111", "positions_angstrom": [[8.363, 8.722, 10.318], [10.096, 2.97, 6.389], [0.965, 9.858, 11.527], [10.276, 7.886, 8.512], [8.275, 9.634, 7.868], [0.673, 5.413, 7.63], [8.491, 5.314, 10.512], [6.567, 9.819, 5.724], [1.06, 6.333, 10.063], [1.596, 0.663, 12.21], [7.968, 6.648, 6.738], [7.865, 8.475, 12.942], [10.433, 0.871, 7.933], [6.603, 4.826, 8.73], [8.356, 9.391, 11.751], [10.237, 1.318, 6.378], [8.835, 2.199, 18.636], [2.899, 4.428, 16.87], [8.039, 1.847, 12.234], [3.482, 4.637, 12.134], [8.426, 7.992, 5.882], [4.098, 0.924, 11.138], [6.238, 4.057, 12.781], [3.906, 7.888, 8.288], [3.842, 5.959, 11.281], [9.047, 0.356, 5.754], [1.273, 0.52, 8.764], [5.052, 3.951, 6.908], [8.095, 9.594, 6.256], [8.754, 8.41, 8.82], [6.204, 4.309, 11.197], [4.77, 7.294, 11.054], [3.432, 2.054, 10.235], [2.573, 0.771, 6.224], [4.541, 2.48, 7.359], [5.128, 10.182, 6.389], [4.874, 8.102, 12.424], [1.934, 3.112, 16.762], [10.584, 7.254, 15.905], [4.201, 7.482, 17.049], [6.894, 5.385, 10.206], [6.254, 6.811, 10.578], [7.096, 4.56, 18.283], [3.109, 3.354, 11.208], [7.123, 5.028, 13.685], [2.347, 10.496, 7.66], [10.496, 4.071, 11.496], [4.578, 6.407, 8.139], [9.345, 3.902, 10.385], [8.447, 2.621, 10.875], [1.827, 8.604, 12.061], [7.608, 0.322, 11.852], [7.896, 7.128, 8.307], [5.435, 1.147, 7.071], [3.135, 2.264, 6.563], [9.962, 4.317, 7.351], [9.248, 1.797, 13.312], [4.354, 2.448, 8.965], [2.32, 7.533, 8.049], [6.473, 6.124, 6.38], [8.878, 5.3, 6.628], [1.109, 0.936, 5.543], [4.152, 8.248, 9.865], [0.96, 6.769, 8.524], [9.624, 3.639, 8.798], [4.681, 8.892, 7.274], [5.628, 5.337, 7.531], [1.946, 1.752, 9.573], [3.78, 10.468, 5.465], [9.94, 9.668, 12.099], [5.832, 5.513, 18.078], [0.881, 9.94, 9.91], [6.074, 6.049, 22.35], [7.328, 2.547, 23.932], [8.12, 2.479, 20.466], [5.151, 9.562, 16.679], [8.797, 6.051, 22.537], [6.074, 2.547, 22.35], [6.036, 0.798, 24.307], [2.382, 6.349, 17.261], [6.035, 7.804, 24.306], [1.98, 8.452, 20.265], [0.975, 3.117, 15.446], [2.744, 1.724, 16.788], [0.782, 4.299, 24.298], [9.913, 7.799, 22.825], [5.945, 9.045, 18.536], [10.093, 7.721, 20.618], [6.859, 3.794, 19.709], [7.912, 0.529, 17.958], [2.015, 10.281, 16.57], [7.33, 9.546, 23.932], [7.215, 0.735, 20.01], [3.549, 2.55, 22.546], [6.077, 9.544, 22.348], [9.911, 4.299, 22.824], [0.782, 0.798, 24.299], [8.729, 9.376, 19.087], [8.798, 9.548, 22.538], [8.528, 5.35, 18.285], [10.0, 7.52, 14.409], [4.661, 7.802, 22.836], [0.666, 10.078, 18.093], [8.478, 7.797, 24.355], [3.223, 4.299, 24.358], [4.775, 0.538, 20.776], [6.035, 4.301, 24.307], [2.01, 4.315, 20.469], [8.476, 4.299, 24.35], [2.073, 9.548, 23.932], [9.763, 3.838, 20.686], [0.781, 7.799, 24.299], [1.487, 8.065, 16.3], [3.508, 9.917, 18.072], [5.117, 7.135, 18.852], [0.601, 5.742, 16.123], [0.912, 2.748, 20.158], [0.824, 6.043, 22.342], [1.903, 0.805, 20.184], [2.075, 6.047, 23.93], [7.33, 6.049, 23.931], [4.783, 8.193, 20.648], [3.758, 10.038, 15.318], [0.938, 3.09, 18.09], [9.912, 0.8, 22.826], [3.546, 9.552, 22.546], [3.222, 0.8, 24.361], [3.547, 6.051, 22.544], [0.821, 2.547, 22.344], [8.478, 0.798, 24.353], [4.662, 0.8, 22.837], [9.883, 0.992, 20.752], [9.051, 7.227, 18.88], [0.279, 9.775, 19.969], [6.716, 9.288, 20.357], [4.663, 4.302, 22.835], [7.238, 7.335, 19.81], [1.598, 6.381, 20.349], [3.262, 6.318, 19.165], [0.823, 9.544, 22.344], [8.794, 2.548, 22.538], [2.075, 2.549, 23.93], [3.221, 7.799, 24.359], [3.375, 9.904, 20.032], [9.341, 10.154, 14.633], [4.654, 4.174, 13.194], [0.669, 6.469, 12.159], [4.414, 2.675, 19.019], [2.165, 4.907, 13.03], [6.726, 8.916, 15.66], [6.107, 0.756, 17.181], [7.163, 3.623, 16.98], [0.694, 6.432, 18.629], [6.725, 2.502, 12.964], [9.299, 7.674, 16.852], [5.12, 2.732, 15.551], [0.98, 2.676, 13.109], [3.736, 9.979, 12.864], [9.43, 3.424, 16.67], [7.475, 7.082, 14.66], [0.929, 10.648, 14.976], [8.85, 1.044, 16.314]]}, "run_times": ["melt and quench of 2 cells with the learned potential PET-MAD, 64 runs (162 atoms): 1,971 to 5,144 s each on 4 vCPUs (AMD EPYC, Intel Xeon).", "r²SCAN relaxation, 126 runs (162 atoms): 99 to 1,410 s each on 16 vCPUs (AMD EPYC, Intel Xeon).", "HSE06 single point, 4 runs (162 atoms): 381 to 1,614 s each on 16 vCPUs (AMD EPYC, Intel Xeon)."]}